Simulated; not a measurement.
{"formula": "TiSe3", "space_group": "P2_1/m", "property": "quasiparticle band gap", "method": {"name": "G₀W₀ from HSE06, without phonons or spin–orbit coupling, but for the values that name the coupling", "program": "dft", "known_error": "In our tests on six crystals whose gaps in r²SCAN are too narrow to start from, G₀W₀ from HSE06 without spin–orbit coupling was 0.1 to 0.5 eV wider than the measured gap."}, "notes": ["For the gap with spin–orbit coupling, each band edge is moved as the coupling moves it in r²SCAN.", "The DFT code gives the quasiparticle levels, and our own scripts extrapolate them in plane waves and k-points and interpolate them onto a denser mesh of k-points.", "Coordinates of k are in the reciprocal axes of the conventional cell."], "structure": {"cell": {"a": 5.328, "b": 3.551, "c": 9.28, "beta": 97.81}, "sites": [["Ti", "2e", 0.2144, 0.25, 0.3443], ["Se", "2e", 0.0465, 0.25, 0.8203], ["Se", "2e", 0.6132, 0.25, 0.8277], ["Se", "2e", 0.7371, 0.25, 0.4504]], "relaxed_in": "r²SCAN+rVV10", "starting_structure": "a calculated one from the Alexandria database"}, "values": {"band_gap_eV": 0.73, "gap_type": "indirect", "valence_top_at": "Γ", "conduction_bottom_at": "zone-boundary point k = (0.5, 0, 0)", "least_direct_gap_eV": 0.81, "least_direct_gap_at": "zone-boundary point k = (0, 0, 0.5)", "numerical_error_eV": 0.06, "quasiparticle_weight_at_valence_top": 0.76, "quasiparticle_weight_at_conduction_bottom": 0.77, "gap_between_the_same_states_in_HSE06_eV": 0.52, "gap_between_the_same_states_with_bare_exchange_eV": 4.3, "band_gap_with_spin_orbit_eV": 0.69, "least_direct_gap_with_spin_orbit_eV": 0.77}, "ground_state": {"method": "r²SCAN+rVV10", "program": "dft", "energy_above_hull_meV_per_atom": 11, "band_gap_eV": 0.18, "magnetic_order": "none"}, "notes_on_the_results": {"notes": ["On 72 k-points, with the screening and the empty bands cut off at 100 eV, G₀W₀'s gap is an unconverged 0.62 eV. Extrapolating the mesh, from 40 and 72 points, changes that by +0.01 eV. Extrapolating the basis, by runs with harder PAW files and cutoffs of up to 260 eV on a coarser mesh, and by a remainder that is fitted to higher cutoffs in small cells, changes it by +0.11 eV. The numerical error is about ±0.06 eV, mostly from the basis.", "With the coupling, r²SCAN's least direct gap is 0.22 eV. Its bands are taken not to be inverted, since the states on the gap's two sides don't exchange their weights on the elements."]}, "run_times": {"this_property": ["G₀W₀@HSE06 quasiparticle energies with their ground state, 4 runs (8 atoms): from 16 s (6 k-points, 485 bands, 105 eV screening cutoff) to 49 s (6 k-points, 1,716 bands, 260 eV screening cutoff) on 16 vCPUs (AMD EPYC), summing to 2.2 min.", "G₀W₀@HSE06 quasiparticle energies with their ground state (8 atoms, 72 k-points, 455 bands, 100 eV screening cutoff): 46 s on 60 vCPUs (Intel Xeon).", "G₀W₀@HSE06 quasiparticle energies with their ground state (8 atoms, 6 k-points, 455 bands, 100 eV screening cutoff): 29 s on 4 vCPUs (AMD EPYC).", "r²SCAN+rVV10 single point with band energies, 2 runs (8 atoms, 140 k-points): 11 s (bands at 1 k-point) and 15 s (bands at 35 k-points) on 4 vCPUs (AMD EPYC).", "r²SCAN single point, 2 runs (8 atoms): 6 s (60 k-points) and 12 s (224 k-points) on 4 vCPUs (Intel Xeon 6975P-C).", "r²SCAN single point with band energies, 2 runs (8 atoms, 140 k-points): 11 s (bands at 190 k-points) and 15 s (bands at 28 k-points) on 4 vCPUs.", "r²SCAN+SOC single point with band energies, 2 runs (8 atoms, 80 k-points): 11 s (bands at 9 k-points) and 16 s (with a search for the band edges over many further k-points) on 16 vCPUs (AMD EPYC).", "r²SCAN single point with band energies, 2 runs (8 atoms): 9 s (80 k-points, bands at 9 k-points) and 11 s (140 k-points, bands at 1 k-point) on 4 vCPUs (AMD EPYC).", "Together these used 96 vCPU-minutes."]}}